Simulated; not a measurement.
{"material": "amorphous SiO₂/largely crystalline HfO₂ with an oxide layer of 75% Ce and 25% Sc", "family": "dipole layers between amorphous silica and largely crystalline hafnia", "design": {"dopant": "Ce", "codopant": "Sc", "share": 25}, "added_cations_1e14_per_cm2": {"Ce": 5.44, "Sc": 1.81}, "method": "Learned potentials made this structure. NEP89 quenched the two films, and PET-MAD relaxed them, and then, with every mass set to 25 u, melted the middle of the stack at 5000 K, held it at 3200 K for 4.5 ps, cooled it to 1400 K in 9 ps and then to 100 K, and relaxed it. r²SCAN at 500 eV (PAW, Γ point, dipole correction) then relaxed it for up to 12 steps, towards 0.12 eV/Å. Atoms tagged 0 stayed where the potentials put them, and those tagged 2 moved as one body. The undoped stacks' and crystalline oxides' values were calculated beforehand in the DFT code, with the same PAW files. A threshold shift is the vacuum step of a blank, which is the same stack with a layer of HfO₂, less this stack's.", "check_against_measurements": "This method missed its check: for six elements, differences between mean shifts were 0.32 V off, where 0.25 was allowed and predicting no change gives 0.44. That supports a large change's direction, and not its size. The other quantities are unchecked. No measured shift was compared for Ce. Measured with Sc alone, in other stacks: −0.05 V for a whole film of its oxide, with fixed charge taken out (Adachi et al., ECS Transactions 11(4), 157, 2007).", "limits": "There is no silicon channel, gate metal or fixed charge, and the layer was put at the interface by hand. The potentials have no explicit long-range electrostatics. PET-MAD's energies favour large dipoles more than r²SCAN's do, so it probably exaggerates differences between layers. The slab's free faces can set its gap. The melt's height is fixed by an assumed volume for each oxide, which the added thickness mostly repeats.", "note": "This is one small glass. Its step scatters from glass to glass by 0.6 to 1.2 V, depending on the layer, so only the mean of many is a prediction. A state's shares are as the DFT code divides it among the atoms, and another division would give other shares.", "zero_of_the_shifts": "The blank only adds HfO₂ to HfO₂, which should shift nothing, yet its vacuum step lies 0.26 ± 0.05 V from that of the stack with no layer, for an unknown cause. So the zero of these shifts is unsure by about that much, and those from the blank were mostly more negative than the measured ones.", "threshold_shift_of_all_cells_V": {"mean": -0.376, "standard_error": 0.057, "cells": 125, "mean_from_the_stack_with_no_layer": -0.111}, "r2SCAN": {"vacuum_step_hafnia_less_silica_eV": -1.433, "slab_gap_eV": 1.058, "highest_filled_state_shares": {"O": 0.94, "Si": 0.0, "Hf": 0.06, "Ce": 0.0, "Sc": 0.0}, "lowest_empty_state_shares": {"O": 0.03, "Si": 0.0, "Hf": 0.0, "Ce": 0.97, "Sc": 0.0}, "threshold_shift_V": 0.288, "largest_force_left_eV_per_angstrom": 0.518, "dopants": {"Ce": {"effective_coordination_number": 4.81, "oxygen_bond_angstrom": 2.236, "share_of_its_oxygens_on_Si": 0.48, "share_of_its_oxygens_on_Hf": 0.48}, "Sc": {"effective_coordination_number": 5.49, "oxygen_bond_angstrom": 2.1, "share_of_its_oxygens_on_Si": 0.5, "share_of_its_oxygens_on_Hf": 0.6}}, "Si_O_Si_bridges": 39, "oxygens_on_one_Si": 18, "O_O_bonds": 0}, "structure_from_the_learned_potentials": {"cell_angstrom": [10.5, 10.5, 29.0], "elements": "O O O O O O O O O Si O O Si Si O Si Si Si O O O O O O O Si O O O O O Si O O O O O O O O O O Si Si Si O Si O O O Si O O O Si Si O O Si Si Si O Si O Si Si O O Si O Si Si O Hf O O Hf Hf Hf O O Hf Hf O O O O Hf O O O O Hf Hf Hf Hf Hf O O O O Hf Hf O O O Hf O Hf O O O Hf Hf O O Hf O O Hf O Hf O O O Hf Hf O O O O O O Hf O O O O O O O O O O O O O Ce Sc Ce O O Ce O Sc O O Ce O Ce O O O Ce O O O", "tags": "01101110110101000101001000100111001000011100110111111101000100000100111121112212122111121122111111222112222212221121222222121221111122122212111111111111111111111111111", "positions_angstrom": [[2.528, 2.356, 7.64], [4.548, 9.746, 16.074], [9.407, 10.097, 10.643], [9.384, 2.866, 5.367], [8.215, 7.394, 14.94], [8.946, 4.685, 13.702], [1.272, 0.847, 12.271], [5.701, 1.542, 8.025], [5.444, 2.057, 10.785], [2.484, 8.331, 9.564], [9.777, 0.232, 5.637], [2.553, 7.246, 10.796], [1.121, 2.605, 8.414], [0.843, 10.216, 13.394], [4.651, 5.591, 5.097], [5.046, 5.304, 8.252], [5.757, 1.38, 6.412], [10.241, 9.332, 9.512], [10.267, 6.33, 7.453], [8.843, 5.56, 18.54], [6.161, 8.542, 7.755], [0.676, 4.146, 8.257], [6.716, 1.005, 15.887], [8.3, 8.687, 6.085], [2.06, 7.514, 8.238], [2.782, 2.344, 6.021], [1.521, 0.267, 14.792], [6.246, 7.569, 5.312], [6.214, 5.723, 7.22], [4.098, 1.764, 16.19], [1.369, 9.55, 9.617], [10.396, 4.51, 12.953], [2.756, 3.814, 5.334], [6.211, 10.37, 5.938], [7.55, 2.436, 9.789], [10.495, 1.789, 7.573], [9.468, 9.701, 8.091], [2.093, 6.323, 5.928], [4.251, 1.66, 5.799], [3.972, 8.957, 9.316], [1.072, 2.112, 9.945], [6.43, 8.695, 10.344], [6.706, 8.83, 6.258], [8.045, 3.649, 5.954], [5.239, 0.652, 16.478], [9.703, 9.9, 13.591], [3.29, 5.213, 5.916], [0.1, 7.277, 15.779], [1.092, 4.942, 13.96], [4.997, 6.594, 9.249], [1.214, 2.31, 11.555], [5.451, 3.993, 9.066], [2.38, 3.43, 11.747], [8.885, 7.335, 12.009], [1.117, 7.121, 6.967], [6.993, 2.356, 11.359], [1.428, 1.684, 5.373], [7.371, 4.934, 5.125], [9.78, 4.975, 8.219], [7.322, 4.535, 13.365], [6.162, 5.963, 5.614], [6.855, 2.518, 5.977], [9.676, 9.382, 6.521], [8.59, 4.231, 7.394], [10.389, 1.69, 5.941], [5.427, 8.211, 9.179], [3.717, 4.89, 7.446], [0.492, 8.458, 6.275], [6.71, 7.418, 14.319], [9.186, 5.408, 9.7], [5.974, 2.49, 9.283], [9.655, 6.557, 10.791], [3.565, 9.075, 23.903], [3.419, 4.307, 18.47], [8.795, 0.203, 18.166], [3.541, 5.482, 20.198], [1.816, 2.674, 23.472], [1.816, 7.923, 23.47], [0.056, 4.265, 18.63], [7.068, 6.634, 23.839], [1.622, 0.529, 17.884], [3.565, 5.259, 22.372], [5.316, 7.922, 23.471], [3.161, 6.735, 15.597], [3.044, 4.207, 16.298], [10.193, 2.077, 15.663], [6.856, 5.513, 20.153], [0.069, 0.01, 22.372], [7.175, 8.073, 20.074], [6.605, 5.978, 13.506], [0.064, 3.825, 23.896], [5.315, 9.39, 22.083], [1.826, 1.514, 19.744], [5.186, 1.696, 19.78], [5.247, 7.007, 19.758], [8.886, 6.352, 16.575], [7.107, 4.213, 18.63], [5.295, 3.415, 18.232], [0.067, 6.635, 23.839], [3.567, 1.385, 23.845], [1.816, 4.139, 22.081], [7.136, 9.502, 18.62], [4.024, 8.017, 16.848], [8.818, 9.394, 22.079], [1.818, 1.412, 21.891], [8.819, 6.664, 21.884], [8.816, 2.672, 23.465], [0.067, 9.077, 23.896], [8.858, 1.555, 19.741], [7.063, 3.823, 23.892], [5.313, 1.41, 21.885], [7.067, 1.384, 23.836], [8.914, 7.024, 19.869], [1.986, 7.005, 19.752], [5.316, 6.662, 21.887], [7.068, 2.68, 19.989], [5.314, 2.673, 23.466], [8.815, 4.142, 22.077], [8.822, 1.414, 21.883], [0.065, 5.258, 22.37], [1.818, 6.661, 21.887], [7.066, 0.007, 22.37], [1.703, 5.603, 18.224], [3.566, 3.826, 23.898], [0.106, 5.532, 20.279], [7.065, 5.259, 22.37], [3.566, 0.008, 22.376], [0.027, 2.747, 19.995], [5.568, 8.332, 18.175], [6.679, 3.574, 14.488], [0.16, 8.042, 19.704], [3.556, 0.4, 20.239], [1.819, 9.387, 22.079], [8.817, 7.925, 23.467], [8.755, 2.999, 18.133], [3.566, 6.634, 23.842], [0.066, 1.384, 23.842], [5.314, 4.14, 22.076], [3.62, 8.02, 20.131], [7.066, 9.075, 23.896], [7.094, 0.2, 20.238], [3.489, 2.832, 19.897], [0.121, 0.231, 20.16], [7.27, 4.947, 16.644], [2.197, 8.24, 17.902], [10.177, 7.717, 9.812], [6.531, 8.696, 13.399], [2.773, 5.536, 12.077], [1.494, 5.708, 15.904], [1.955, 1.906, 16.036], [7.156, 3.878, 11.919], [4.069, 5.083, 13.522], [4.907, 5.056, 15.505], [1.706, 3.027, 18.147], [10.036, 7.916, 13.822], [10.406, 3.044, 12.274], [7.497, 1.221, 12.343], [7.73, 9.588, 11.84], [5.665, 7.219, 15.539], [0.284, 9.402, 17.956], [1.27, 8.659, 13.168], [0.201, 5.64, 11.747], [4.588, 6.042, 17.92], [8.288, 2.507, 15.793], [10.217, 4.788, 16.582], [5.622, 0.543, 18.116], [8.654, 8.028, 17.893]]}, "structure_after_r2SCAN": {"cell_angstrom": [10.5, 10.5, 29.0], "elements": "O O O O O O O O O Si O O Si Si O Si Si Si O O O O O O O Si O O O O O Si O O O O O O O O O O Si Si Si O Si O O O Si O O O Si Si O O Si Si Si O Si O Si Si O O Si O Si Si O Hf O O Hf Hf Hf O O Hf Hf O O O O Hf O O O O Hf Hf Hf Hf Hf O O O O Hf Hf O O O Hf O Hf O O O Hf Hf O O Hf O O Hf O Hf O O O Hf Hf O O O O O O Hf O O O O O O O O O O O O O Ce Sc Ce O O Ce O Sc O O Ce O Ce O O O Ce O O O", "tags": "01101110110101000101001000100111001000011100110111111101000100000100111121112212122111121122111111222112222212221121222222121221111122122212111111111111111111111111111", "positions_angstrom": [[2.528, 2.356, 7.64], [4.021, 9.864, 15.443], [9.406, 10.2, 10.632], [9.384, 2.866, 5.367], [7.913, 7.632, 14.486], [8.798, 5.055, 13.545], [1.035, 1.252, 12.512], [5.701, 1.542, 8.025], [5.6, 2.022, 10.788], [2.448, 8.387, 9.542], [9.777, 0.232, 5.637], [2.535, 7.394, 10.837], [1.121, 2.605, 8.414], [0.461, 10.408, 13.295], [4.651, 5.591, 5.097], [5.046, 5.304, 8.252], [5.757, 1.38, 6.412], [10.246, 9.427, 9.503], [10.267, 6.33, 7.453], [8.508, 5.712, 18.044], [6.161, 8.542, 7.755], [0.676, 4.146, 8.257], [6.298, 0.774, 15.114], [8.3, 8.687, 6.085], [2.06, 7.514, 8.238], [2.782, 2.344, 6.021], [1.014, 0.061, 14.847], [6.246, 7.569, 5.312], [6.214, 5.723, 7.22], [3.854, 1.949, 15.503], [1.369, 9.637, 9.57], [10.223, 4.738, 12.814], [2.756, 3.814, 5.334], [6.211, 10.37, 5.938], [7.646, 2.447, 9.722], [10.495, 1.789, 7.573], [9.468, 9.701, 8.091], [2.093, 6.323, 5.928], [4.251, 1.66, 5.799], [3.929, 9.004, 9.244], [1.021, 2.134, 9.962], [6.356, 8.772, 10.23], [6.706, 8.83, 6.258], [8.045, 3.649, 5.954], [4.822, 0.695, 15.835], [9.321, 10.085, 13.521], [3.29, 5.213, 5.916], [-0.182, 7.543, 15.313], [0.93, 4.968, 13.837], [4.958, 6.608, 9.226], [1.032, 2.586, 11.515], [5.496, 3.988, 9.053], [2.121, 3.758, 11.682], [8.566, 7.53, 11.689], [1.117, 7.121, 6.967], [7.13, 2.49, 11.304], [1.428, 1.684, 5.373], [7.371, 4.934, 5.125], [9.78, 4.975, 8.219], [7.238, 4.684, 13.148], [6.162, 5.963, 5.614], [6.855, 2.518, 5.977], [9.676, 9.382, 6.521], [8.59, 4.231, 7.394], [10.389, 1.69, 5.941], [5.346, 8.216, 9.111], [3.717, 4.89, 7.446], [0.492, 8.458, 6.275], [6.423, 7.537, 13.842], [9.171, 5.455, 9.678], [6.043, 2.492, 9.259], [9.514, 6.714, 10.653], [3.237, 9.233, 23.278], [3.114, 4.437, 17.952], [8.438, 0.408, 17.326], [3.256, 5.657, 19.613], [1.488, 2.832, 22.847], [1.488, 8.081, 22.845], [-0.283, 4.413, 18.086], [6.739, 6.792, 23.214], [1.371, 0.623, 17.333], [3.237, 5.417, 21.747], [4.988, 8.08, 22.846], [2.834, 6.818, 14.64], [2.737, 4.349, 15.85], [10.056, 2.265, 15.054], [6.411, 5.595, 19.53], [-0.259, 0.168, 21.747], [6.885, 8.189, 19.4], [6.416, 6.066, 13.099], [-0.265, 3.983, 23.271], [4.986, 9.548, 21.458], [1.478, 1.612, 19.163], [4.875, 1.777, 19.168], [4.952, 7.165, 19.122], [8.556, 6.476, 16.062], [6.826, 4.335, 18.046], [5.005, 3.633, 17.483], [-0.262, 6.793, 23.214], [3.239, 1.543, 23.22], [1.488, 4.296, 21.456], [6.848, 9.614, 17.934], [3.772, 8.036, 16.104], [8.49, 9.551, 21.454], [1.49, 1.57, 21.266], [8.491, 6.822, 21.26], [8.488, 2.83, 22.84], [-0.261, 9.235, 23.272], [8.556, 1.66, 19.066], [6.735, 3.981, 23.267], [4.984, 1.568, 21.26], [6.739, 1.541, 23.211], [8.724, 7.279, 19.255], [1.679, 7.177, 19.178], [4.988, 6.819, 21.262], [6.73, 2.78, 19.342], [4.986, 2.831, 22.841], [8.487, 4.3, 21.452], [8.493, 1.572, 21.258], [-0.263, 5.416, 21.745], [1.49, 6.818, 21.262], [6.738, 0.165, 21.745], [1.412, 5.684, 17.75], [3.238, 3.984, 23.273], [-0.207, 5.76, 19.682], [6.737, 5.417, 21.745], [3.238, 0.166, 21.751], [-0.331, 2.917, 19.42], [5.26, 8.485, 17.487], [6.714, 3.623, 14.254], [-0.066, 8.262, 18.896], [3.237, 0.521, 19.618], [1.491, 9.545, 21.454], [8.489, 8.083, 22.842], [8.456, 3.135, 17.465], [3.238, 6.792, 23.217], [-0.262, 1.542, 23.217], [4.985, 4.298, 21.451], [3.303, 8.204, 19.418], [6.738, 9.233, 23.271], [6.806, 0.305, 19.558], [3.233, 2.945, 19.294], [-0.26, 0.429, 19.579], [6.847, 5.372, 16.19], [1.889, 8.13, 17.017], [10.186, 7.81, 9.735], [6.18, 8.84, 12.977], [2.654, 5.858, 12.364], [1.275, 6.011, 15.636], [1.683, 2.131, 15.529], [7.202, 4.05, 11.693], [4.141, 4.806, 13.236], [4.797, 4.904, 15.186], [1.384, 3.129, 17.604], [9.748, 8.011, 13.388], [10.14, 3.352, 12.005], [7.648, 1.496, 12.423], [7.529, 9.796, 11.603], [5.324, 7.282, 14.978], [0.124, 9.448, 16.912], [0.878, 8.946, 12.752], [0.028, 6.037, 11.812], [4.19, 6.212, 17.288], [8.072, 1.882, 15.111], [9.987, 5.064, 16.124], [5.287, 0.687, 17.433], [8.38, 8.188, 17.271]]}, "run_times": ["melt and quench of 2 cells with the learned potential PET-MAD, 64 runs (167 atoms): 2,553 to 7,236 s each on 4 vCPUs (AMD EPYC, Intel Xeon).", "r²SCAN relaxation, 128 runs (167 atoms): 514 to 8,829 s each on 16 vCPUs (AMD EPYC, Intel Xeon).", "HSE06 single point, 4 runs (167 atoms): 463 to 1,348 s each on 16 vCPUs (AMD EPYC, Intel Xeon)."]}